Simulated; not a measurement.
{"film": "amorphous In–Ga–Zn oxide (In:Ga:Zn = 2:3:1)", "defect": "one Cl in place of an O", "series": "Cl atoms in place of O in amorphous In–Ga–Zn oxide (In:Ga:Zn = 2:3:1), from site to site", "method": "Plane-wave PAW DFT in our DFT code, at the one k-point (¼, ¼, ¼) and at the film's own fixed lattice. r²SCAN found the structures, with the middle of a smooth cutoff at 330 eV in the searches and then at 540 eV. HSE06, DD-PBE0 and HISS are single points at those structures, at 510 eV. DD-PBE0 has 1/ε∞ = 0.282 of exact exchange, by the film's calculated ε∞, and HISS is a double range-separated hybrid. An even number of electrons was relaxed without spin, and then tested for a lower magnetic state in r²SCAN, but not in the hybrids. \"HSE06, relaxed\" is no single point, but has each structure converged again in HSE06. At each charge DFT relaxed starting structures about the site. Where a first round of those gave a form of the wanted sort, with an even number of electrons, a learned potential proposed more. The lowest form of that sort was taken, which needn't be the lowest in the cell. Where hops were searched, it then settled, step by step, into any lower minimum that it reaches with its charge kept, either over less than 0.2 eV or, if that minimum is no hop away, by a way no higher than its lowest hop. The film wasn't annealed about it. At +1 it's the ion Cl⁻ at the chosen O's site, or within 2.5 Å of it. At −1, r²SCAN searched for a form that traps two further electrons on metals, of which one lies within 4.2 Å of that site or of the ion. Where there is none, or the level (+1/−1) lies over the conduction edge, it's a shallow donor as far as this search shows, and any such trap is at most metastable. Its starts had the ion at or beside its site, so that form and level are for an ion that has had no time to diffuse away. Parting into a neutral vacancy and a distant ion is often lower, and is estimated apart, where both were calculated. That adds the vacancy's formation energy to that of the added ion that is its cell's lowest in r²SCAN, with no interaction or barrier. Charge 0 wasn't searched, since all three traps of one electron that we tested gave it to the band in a larger cell. A formation energy has the Fermi level at the same method's conduction edge, counts Cl from ½Cl₂ and O from ½O₂ at rest, and has Kumagai and Oba's correction for a charge's images. A level (q/q′) is the Fermi level at which those charges' lowest forms tie. Unless they say otherwise, levels are counted from the same method's conduction edge in the perfect cell, with its atoms at rest, so a positive one is in the band. The valence edge is that cell's highest filled level, and a level under it means that the holes would rather be in the band. Two charges' forms may lie at different places, and what is calculated from both then includes the energy of that move. The edges are from a 2×2×2 mesh through Γ. Electrons that spread over more than a quarter of the atoms are the band's, and give no value. Atoms' charges and spins, lengths and harmonic wavenumbers are r²SCAN's, the last with all but the defect's own atoms held. A free energy adds the ideal gases, those atoms' modes and an O₂'s spin states, less the chosen O's three modes for each O of the film that those atoms include or replace, and no other change in the film's vibrations or edges. To see whether the glass itself had relaxed, each of r²SCAN's forms was undone and relaxed, which can miss a gain. A form one hop away wasn't, and may include one. It's the end of a hop that was recorded, and others may end lower. In, Ga and Zn count as bonded to O, F or N within 2.65, 2.35 and 2.5 Å, and to Cl within 0.35 more. Two anions are bonded within 2.1 Å, or 2.3 with Cl. A metal's count of O leaves out an added O₂. Its bond to O is broken or made if it passes that length by 0.15 Å on both sides. Coordinates are in Å from the middle of the defect's anions, or from the O that has most of a lone hole, as are a form's distances to the chosen site and to other forms. The film's change leaves out any atom that is added or taken out, with its bonds.", "film's_making": "The film is modelled by 8 cubic, periodic and stoichiometric cells of 174 atoms, with no surface and no hydrogen of their own. A learned potential cooled each from a melt, at 10 K/ps from 1,900 to 700 K, at no pressure. r²SCAN relaxed the cells to zero pressure, though a cube keeps a shear stress of about 1 GPa, and aged them: it put a vacancy (neutral, and +2) or a proton at each O, or a hydride beside each metal atom, relaxed, undid that and relaxed again, and kept any form that was over 0.04 eV lower with no O–O or metal–metal bond. A wider search can still find lower ones. A sputtered or ALD film isn't made so, and its structure may differ.", "known_errors": "At 30 sites of ten such defects in three compositions, r²SCAN's search was repeated with up to twice the starts and other random shakes. Of their 55 forms, 51 kept their energy within 0.05 eV. The other four differed by 0.3 to 0.5 eV (20 to 35% of r²SCAN's mean gap), two each way, so a search can miss a lower form. The two that fell were among the five traps beside F or Cl, so the level (+1/−1) may well be too high, there by 0.15 eV. In cells four times as large, relaxed again in r²SCAN at the lower cutoff and with no new search, 55 formation energies moved by 0.13 eV, and 39 levels by 0.12 (root mean squares; both about 9% of that gap). Those of charged added O, of two holes and of two trapped electrons moved by up to 0.5. At the same structures, 16 r²SCAN levels differed in VASP by 0.04 eV, and 47 formation energies by 0.08 (root mean squares; 3 and 6% of that gap). At 15 sites this defect's formation energy at +1 was higher there, by 0.13 eV (9%) on average, for a reason that we haven't traced. From each method's conduction edge, 27 two-electron levels of added O, and of N, F or Cl in an O's place, lay on average 0.60 eV higher in r²SCAN than in the RPA with G₀W₀'s edge, and 0.42 higher in HSE06 (20 and 14% of G₀W₀'s gap). DD-PBE0's and HISS's differed from the RPA's by 2 and 4% of it (root mean squares).", "lab_check": "No energy or level of this defect in an amorphous film was compared with a measurement, so those and their trends with composition are unchecked. In crystals, the enthalpies of making ZnCl₂, GaCl₃ and InCl₃ from their metals' oxides and Cl₂, with O₂ given off, were compared with measured ones, at 298 K and with r²SCAN's harmonic modes. HSE06's were 0.06 eV off for each Cl (a root mean square; 25% of these small enthalpies), within our bar of 0.2 eV, r²SCAN's 28%, DD-PBE0's 24% and HISS's 9%. HSE06's changes between metals were off by 12% of the measured changes, within our bar of 50%. None has dispersion, which would lower these open crystals, so errors may cancel there. HSE06's gap of amorphous InGaZnO₄ is 21% under measured ones, and DD-PBE0's and HISS's are 8 to 9% over.", "cell": {"atoms": "In24 Ga36 Zn12 O102", "side_Å": 12.98, "film's_density_g/cm³": 5.81}, "site": "cell 7, site 124 (InGa2), an O that was chosen at random, apart from its cell's others", "that_O_in_the_perfect_film": {"its_metals_(and_how_many_O_each_has)": "Ga at 1.84 Å (4 O), Ga at 1.87 Å (5 O), In at 2.07 Å (5 O)", "Bader_charge_e": -1.32, "electron's_potential_energy_over_the_mean_at_O_eV": -0.47, "atoms_within_3.5_Å_of_it_xyz": "O 0.00 0.00 0.00; Ga -0.58 1.74 -0.02; Ga -0.16 -1.32 -1.31; In 0.82 -0.70 1.76; O 1.67 -2.10 -0.67; O 0.21 2.42 -1.57; O 0.68 -0.52 -2.77; O -2.41 1.77 -0.03; O -0.52 0.40 2.96; O -1.97 -0.86 -2.18; O -1.07 -2.85 -0.78; O -0.06 2.97 1.25; O 2.48 0.94 1.83; Ga 1.23 1.32 -2.68; O -0.35 -2.38 2.19; O 2.77 0.73 -1.77"}, "cell's_gap_eV": {"r²SCAN": 1.61, "HSE06": 2.69, "DD-PBE0": 3.7, "HISS": 3.66, "HSE06, relaxed": 2.75}, "calculated_static_permittivity_in_the_correction": 12.9, "charges": [{"charge": "+1", "starting_structures": "23, of which 1 went to another place or bonding", "it_is": "a chloride ion", "its_anions": [{"atom": "Cl", "its_metals_(and_how_many_O_each_has)": "Ga at 2.28 Å (3 O), In at 2.41 Å (4 O)", "Bader_charge_e": -0.61}], "from_the_chosen_site_Å": 0.26, "film's_change": {"furthest_move": "O by 1.95 Å", "move_over_0.5_Å": "4 O, 2 Ga and 1 In", "bonds_broken": "1 In–O, 2 Ga–O and 1 Zn–O", "bonds_made": "1 In–O, 2 Ga–O and 1 Zn–O"}, "atoms_within_3.5_Å_xyz": "Cl 0.00 0.00 0.00; Ga -0.47 2.23 0.06; In 1.02 -0.52 2.12; O 0.22 -0.48 -2.77; O 0.43 2.55 -1.50; Ga 0.32 -2.23 -1.98; O -2.26 2.02 0.14; O 1.85 -2.21 -0.95; Ga 1.09 1.18 -2.60; O -1.08 -2.80 -1.01; O -0.11 -2.29 2.22; O -2.94 -1.27 0.37; O -0.36 0.56 3.19; O 2.77 0.67 -2.03", "its_own_atoms'_wavenumbers_cm⁻¹": [312, 272, 118], "formation_energy_eV": {"r²SCAN": 2.13, "HSE06": 2.39, "DD-PBE0": 2.77, "HISS": 2.73, "HSE06, relaxed": 2.48}, "of_which_the_images'_correction_in_r²SCAN_eV": 0.11, "to_add_for_a_free_energy_eV": {"against": "1 bar of Cl₂ and 0.2 bar of O₂"}}, {"charge": "−1", "starting_structures": "54, of which 26 shared their charge with a band, or had no bond to hold it", "it_is": "a chloride ion, with two electrons trapped near it", "its_anions": [{"atom": "Cl", "its_metals_(and_how_many_O_each_has)": "In at 2.53 Å (5 O), Zn at 2.68 Å (4 O)", "Bader_charge_e": -0.67}], "trapped_electrons": {"of_the_highest_filled_level": "Ga with 3 O has 20% (and gains 0.64 e), In with 4 O has 20% (and gains 0.60 e)", "closest_of_those_metals": "Ga–In at 2.62 Å, against 3.29 in the perfect film"}, "from_the_chosen_site_Å": 2.92, "film's_change": {"furthest_move": "O by 2.45 Å", "move_over_0.5_Å": "4 O, 2 Ga and 1 In", "bonds_broken": "2 In–O and 2 Ga–O", "bonds_made": "2 In–O and 2 Ga–O"}, "atoms_within_3.5_Å_xyz": "Cl 0.00 0.00 0.00; In -0.62 0.06 -2.46; Zn -1.42 0.12 2.27; Ga -0.83 -2.51 0.65; O 2.63 -0.88 -0.71; O -2.07 -1.93 -0.57; O 0.53 1.93 -2.13; Ga 2.25 -1.63 1.01; O -0.18 1.62 2.47; O -1.05 -1.75 2.26; O -2.33 1.74 -1.41; Ga 1.36 2.32 1.81; O 1.01 -2.99 0.89; O 2.50 2.13 0.42; Ga 3.24 0.89 -0.74; O -3.18 0.08 1.36", "its_own_atoms'_wavenumbers_cm⁻¹": [243, 199, 159], "trapped_electrons'_Kohn–Sham_level_from_the_conduction_edge_eV": {"r²SCAN": -1.05, "HSE06": -1.74, "DD-PBE0": -2.66, "HISS": -2.38, "HSE06, relaxed": -1.82}, "formation_energy_eV": {"r²SCAN": 3.5, "HSE06": 3.36, "DD-PBE0": 2.9, "HISS": 3.04, "HSE06, relaxed": 3.32}, "of_which_the_images'_correction_in_r²SCAN_eV": 0.07, "to_add_for_a_free_energy_eV": {"against": "1 bar of Cl₂ and 0.2 bar of O₂"}}], "between_the_charges'_forms_in_r²SCAN_Å": {"+1 and −1": 2.7}, "levels_from_the_conduction_edge_eV": {"(+1/−1)": {"r²SCAN": 0.69, "HSE06": 0.48, "DD-PBE0": 0.06, "HISS": 0.16, "HSE06, relaxed": 0.42}}, "stablest_of_these_charges_at_the_conduction_edge,_before_any_hop": {"r²SCAN": "+1", "HSE06": "+1", "DD-PBE0": "+1", "HISS": "+1", "HSE06, relaxed": "+1"}, "those_methods_agree_on_it": true, "formation_energy_of_this_site's_bare_vacancy,_before_any_settling_elsewhere,_by_charge_eV": {"+2": {"r²SCAN": 4.47, "HSE06": 4.82, "DD-PBE0": 5.76, "HISS": 6.15, "HSE06, relaxed": 4.94}, "0": {"r²SCAN": 3.38, "HSE06": 3.22, "DD-PBE0": 3.28, "HISS": 3.63, "HSE06, relaxed": 3.25}}, "energy_of_filling_it_from_½Cl₂,_with_electrons_at_the_conduction_edge_eV": {"from charge 0 to +1": {"r²SCAN": -1.26, "HSE06": -0.83, "DD-PBE0": -0.51, "HISS": -0.9, "HSE06, relaxed": -0.77}, "from charge +2 to +1": {"r²SCAN": -2.35, "HSE06": -2.42, "DD-PBE0": -2.99, "HISS": -3.42, "HSE06, relaxed": -2.46}}, "if_it_parts_into_that_vacancy_and_a_distant_ion": {"added_ions_compared_in_this_cell": 1, "formation_energy_of_the_lowest_at_−1_eV": {"r²SCAN": -0.93, "HSE06": -0.89, "DD-PBE0": -1.42, "HISS": -1.66, "HSE06, relaxed": -0.93}, "its_sum_with_the_neutral_vacancy's_eV": {"r²SCAN": 2.45, "HSE06": 2.33, "DD-PBE0": 1.87, "HISS": 1.97, "HSE06, relaxed": 2.31}, "that_sum_over_the_searched_form_at_−1_eV": {"r²SCAN": -1.05, "HSE06": -1.02, "DD-PBE0": -1.03, "HISS": -1.07, "HSE06, relaxed": -1.01}, "level_(+1/−1)_with_that_sum,_from_the_conduction_edge_eV": {"r²SCAN": 0.16, "HSE06": -0.03, "DD-PBE0": -0.45, "HISS": -0.38, "HSE06, relaxed": -0.08}}, "notes": ["At charge +1, this is the form into which it settled while its hops were searched, 0.13 eV under the first search's lowest in r²SCAN. ", "At charge −1 the ion lies 2.9 Å from its site, so that form may be better seen as an added ion near a neutral vacancy.", "At charge +1, the film doesn't go back once the defect is undone, but in r²SCAN stays 0.14 eV over where it began.", "At charge −1, the film doesn't go back once the defect is undone, but in r²SCAN stays 0.14 eV over where it began.", "In r²SCAN, HSE06, DD-PBE0, HISS and relaxed HSE06 it's a shallow donor here, unless the ion can leave its site behind, and this form at −1 is at most metastable.", "HSE06's relaxation of the perfect film moved an atom by 0.5 Å, so its formation energies may include a change of the film's own."], "note_on_the_runs": "A run of rough relaxations has up to four, with the time of all and the steps of the longest.", "run_times": ["rough r²SCAN relaxations of a search, in our DFT code, 38 runs (174 atoms): 109 to 4,340 s each on 4 vCPUs (AMD EPYC, Intel Xeon).", "relaxations with a learned potential, and not DFT (174 atoms): 7 s on one shared H100.", "r²SCAN relaxation and single point, in our DFT code, 5 runs (174 atoms): 210 to 521 s each on 8 vCPUs (AMD EPYC, AMD EPYC 9755, Intel Xeon).", "single points in HSE06, DD-PBE0, HISS, with the search for lower states, in our DFT code, 2 runs (174 atoms): 41 to 44 s each on one H100.", "HSE06 relaxation and single point, in our DFT code, 2 runs (174 atoms): 22 to 26 s each on one H100.", "r²SCAN force constants by finite differences, in our DFT code, 4 runs (174 atoms): 198 to 520 s each on 8 vCPUs (AMD EPYC, Intel Xeon).", "the molecule Cl₂ in each method, with its modes, in our DFT code (2 atoms): 702 s on 8 vCPUs (Intel Xeon).", "the molecule O₂ in each method, in our DFT code (2 atoms): 42 s on one H200.", "single points in HSE06, DD-PBE0, HISS, with the search for lower states, in our DFT code (174 atoms): 721 s on 16 vCPUs (AMD EPYC).", "HSE06 relaxation and single point, in our DFT code (174 atoms): 1,055 s on 16 vCPUs (Intel Xeon).", "rough r²SCAN relaxations of a search, in our DFT code (174 atoms): 10 s on one H200.", "r²SCAN relaxation and single point, in our DFT code (174 atoms): 14 s on one H200.", "single points in HSE06, DD-PBE0, HISS, with the search for lower states, in our DFT code (174 atoms): 54 s on one H200.", "HSE06 relaxation and single point, in our DFT code (174 atoms): 26 s on one H200.", "single points in r²SCAN, HSE06, DD-PBE0, HISS, with the search for lower states, in our DFT code (174 atoms): 125 s on one H200.", "single points in HSE06, with the search for lower states, in our DFT code (174 atoms): 35 s on one H200."]}